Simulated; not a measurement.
{"formula": "Mo2Te3S", "space_group": "P3m1", "property": "band gap", "method": {"name": "HSE06, without phonons or spin–orbit coupling, but for the values that name the coupling", "program": "dft", "known_error": "In our tests on 27 semiconductors to which it gave under 1 eV, HSE06 missed the measured gap by 0.2 eV on average."}, "notes": ["The change that spin–orbit coupling makes to the gap is from HSE06 made self-consistent with it."], "structure": {"cell": {"a": 3.444, "c": 13.727}, "sites": [["Mo", "1a", 0, 0, 0], ["Mo", "1b", "1/3", "2/3", 0.4751], ["Te", "1a", 0, 0, 0.3413], ["Te", "1a", 0, 0, 0.6083], ["Te", "1b", "1/3", "2/3", 0.8647], ["S", "1b", "1/3", "2/3", 0.1049]], "relaxed_in": "r²SCAN+rVV10", "starting_structure": "a calculated one from the Open Quantum Materials Database"}, "values": {"band_gap_eV": 0.58, "gap_type": "indirect", "valence_top_at": "Γ", "conduction_bottom_at": "H", "least_direct_gap_eV": 0.81, "least_direct_gap_at": "K", "band_gap_with_spin_orbit_eV": 0.54, "least_direct_gap_with_spin_orbit_eV": 0.61}, "ground_state": {"method": "r²SCAN+rVV10", "program": "dft", "energy_above_hull_meV_per_atom": 52, "band_gap_eV": 0.27, "band_gap_with_spin_orbit_eV": 0.25, "magnetic_order": "none"}, "run_times": {"this_property": ["HSE06 single point with band energies, 3 runs (6 atoms): from 10 s (36 k-points, bands at 1 k-point) to 41 s (144 k-points, bands at 4 k-points) on 16 vCPUs (AMD EPYC), summing to 86 s.", "HSE06 single point (6 atoms, 144 k-points): 16 s on 16 vCPUs (AMD EPYC).", "HSE06+SOC single point with band energies (6 atoms, 36 k-points, bands at 1 k-point): 39 s on 16 vCPUs (AMD EPYC).", "Together these used 38 vCPU-minutes."]}}